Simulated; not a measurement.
{"formula": "Ba4ZrTi3O12", "space_group": "R-3m", "property": "large polarons", "method": {"name": "r²SCAN, by Fröhlich's model and Feynman's solution of it, from the band masses, the Born charges and the vibrations at Γ", "program": "dft", "known_error": "In our tests on six simple semiconductors and halides, the electrons' coupling lay within 20% of the value that follows from measurements in five (listed by Devreese, arXiv:cond-mat/0004497) and was half of it in CuCl (whose measured phonon we took from memory), and holes, edges of d or f bands and compounds of Pb, Bi or Po weren't tested."}, "notes": ["The remaining notes are on the crystal's structure and ground state.", "The gap in r²SCAN is typically 20 to 30% too narrow, by our tests."], "caution": "Some of these results are doubtful; see the notes after them.", "values": {"electron_frohlich_coupling": null, "electron_polaron_binding_meV": null, "electron_polaron_mass_m_e": null, "hole_frohlich_coupling": null, "hole_polaron_binding_meV": null, "hole_polaron_mass_m_e": null, "mean_longitudinal_polar_phonon_meV": null}, "structure": {"cell": {"a": 5.836, "c": 28.728}, "sites": [["Ba", "6c", 0, 0, 0.1321], ["Ba", "6c", 0, 0, 0.28], ["Zr", "3a", 0, 0, 0], ["Ti", "3b", 0, 0, 0.5], ["Ti", "6c", 0, 0, 0.4076], ["O", "18h", 0.1496, 0.8504, 0.4568], ["O", "18h", 0.1633, 0.8367, 0.6249]], "relaxed_in": "r²SCAN", "starting_structure": "a calculated one from the Open Quantum Materials Database"}, "ground_state": {"method": "r²SCAN", "program": "dft", "energy_above_hull_meV_per_atom": 25, "magnetic_order": "none"}, "notes_on_the_results": {"notes": ["A vibration at Γ is imaginary, at 22i cm⁻¹, so the crystal would distort. That vibration's kinetic energy is 46% Ti, 30% Ba and 15% Zr. The model can't be solved with that vibration. ε∞, which doesn't depend on the vibrations, is 4.75."]}, "run_times": {"this_property": ["r²SCAN DFPT Γ-point phonons, permittivity and Born charges with their ground state (20 atoms, 64 k-points, 64-point k-mesh for the density and further k-points of its own for the field's response): 61 s on 16 vCPUs (AMD EPYC).", "r²SCAN single point with band energies (20 atoms, 32 k-points, bands at 56 k-points): 9 s on 16 vCPUs (AMD EPYC).", "Together these used 19 vCPU-minutes."]}}